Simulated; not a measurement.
{"material": "amorphous SiO₂/largely crystalline HfO₂ with an oxide layer of 75% Ti and 25% Ge", "family": "dipole layers between amorphous silica and largely crystalline hafnia", "design": {"dopant": "Ti", "codopant": "Ge", "share": 25}, "added_cations_1e14_per_cm2": {"Ge": 1.81, "Ti": 5.44}, "method": "Learned potentials made this structure. NEP89 quenched the two films, and PET-MAD relaxed them, and then, with every mass set to 25 u, melted the middle of the stack at 5000 K, held it at 3200 K for 4.5 ps, cooled it to 1400 K in 9 ps and then to 100 K, and relaxed it. r²SCAN at 500 eV (PAW, Γ point, dipole correction) then relaxed it for up to 12 steps, towards 0.12 eV/Å. Atoms tagged 0 stayed where the potentials put them, and those tagged 2 moved as one body. The undoped stacks' and crystalline oxides' values were calculated beforehand in the DFT code, with the same PAW files. A threshold shift is the vacuum step of a blank, which is the same stack with a layer of HfO₂, less this stack's.", "check_against_measurements": "This method missed its check: for six elements, differences between mean shifts were 0.32 V off, where 0.25 was allowed and predicting no change gives 0.44. That supports a large change's direction, and not its size. The other quantities are unchecked. No measured shift was compared for Ge. Measured with Ti alone, in other stacks: about +0.25 V for 1 nm of its oxide (Maeng et al., Applied Physics Letters 96, 082905, 2010).", "limits": "There is no silicon channel, gate metal or fixed charge, and the layer was put at the interface by hand. The potentials have no explicit long-range electrostatics. PET-MAD's energies favour large dipoles more than r²SCAN's do, so it probably exaggerates differences between layers. The slab's free faces can set its gap. The melt's height is fixed by an assumed volume for each oxide, which the added thickness mostly repeats.", "note": "This is one small glass. Its step scatters from glass to glass by 0.6 to 1.2 V, depending on the layer, so only the mean of many is a prediction. A state's shares are as the DFT code divides it among the atoms, and another division would give other shares.", "zero_of_the_shifts": "The blank only adds HfO₂ to HfO₂, which should shift nothing, yet its vacuum step lies 0.26 ± 0.05 V from that of the stack with no layer, for an unknown cause. So the zero of these shifts is unsure by about that much, and those from the blank were mostly more negative than the measured ones. This layer's mean shift is negative from the blank and positive from the stack with no layer, so the calculation doesn't show which way it moves a threshold.", "threshold_shift_of_all_cells_V": {"mean": -0.078, "standard_error": 0.054, "cells": 124, "mean_from_the_stack_with_no_layer": 0.187}, "r2SCAN": {"vacuum_step_hafnia_less_silica_eV": -1.612, "slab_gap_eV": 3.365, "highest_filled_state_shares": {"Si": 0.0, "O": 0.95, "Hf": 0.04, "Ti": 0.0, "Ge": 0.0}, "lowest_empty_state_shares": {"Si": 0.01, "O": 0.2, "Hf": 0.01, "Ti": 0.76, "Ge": 0.02}, "threshold_shift_V": -0.015, "largest_force_left_eV_per_angstrom": 0.059, "dopants": {"Ge": {"effective_coordination_number": 3.93, "oxygen_bond_angstrom": 1.753, "share_of_its_oxygens_on_Si": 0.12, "share_of_its_oxygens_on_Hf": 0.5}, "Ti": {"effective_coordination_number": 4.28, "oxygen_bond_angstrom": 1.864, "share_of_its_oxygens_on_Si": 0.3, "share_of_its_oxygens_on_Hf": 0.52}}, "Si_O_Si_bridges": 43, "oxygens_on_one_Si": 10, "O_O_bonds": 0}, "structure_from_the_learned_potentials": {"cell_angstrom": [10.5, 10.5, 29.0], "elements": "Si Si O O Si O O Si O Si Si Si O O O O Si Si O O O O Si O O O O O Si O Si O O O O O Si O Si O Si O O O O O O O O O Si O Si Si Si Si O Si O O O O O Si Si O O O O O O Si O O O O O O Hf O O O O O Hf O O Hf O Hf O O Hf O O O Hf Hf O Hf Hf O O Hf O O O O Hf Hf O Hf Hf Hf O O O O Hf O O O O O O O Hf O Hf Hf O O Hf O O O O Hf Hf Hf O Hf O O O O Ti O O O Ge Ti Ti O O O O Ti O Ti Ti O O O O O Ge O", "tags": "100111101110010111010010101001011010100111000111111010001110000100111010112212212112222221111121121222211212222121211112221111112122212121211122111111111111111111111111", "positions_angstrom": [[6.236, 3.689, 13.475], [10.06, 7.42, 6.313], [2.42, 7.739, 7.451], [3.445, 8.177, 9.829], [9.058, 7.779, 13.084], [0.539, 3.316, 9.516], [6.47, 5.686, 10.04], [6.4, 3.985, 6.859], [5.624, 9.41, 10.187], [2.312, 1.342, 12.102], [7.89, 2.21, 11.486], [7.18, 6.887, 6.006], [9.618, 8.591, 7.364], [3.752, 1.279, 12.811], [2.889, 2.609, 8.375], [0.681, 9.53, 10.0], [0.292, 3.204, 11.12], [7.65, 4.724, 9.558], [6.654, 5.325, 5.916], [0.034, 4.676, 11.685], [2.307, 5.9, 5.655], [6.117, 7.909, 5.276], [5.181, 5.356, 10.956], [0.992, 3.598, 6.849], [4.187, 4.456, 9.999], [8.722, 7.001, 5.447], [0.39, 7.077, 10.594], [6.251, 1.048, 8.423], [8.091, 9.01, 7.729], [5.466, 4.504, 12.304], [3.432, 8.661, 8.301], [2.339, 0.772, 10.593], [4.269, 9.205, 12.307], [0.709, 1.144, 8.296], [7.581, 3.428, 10.496], [4.889, 4.062, 7.428], [9.831, 5.951, 11.009], [2.571, 5.163, 8.13], [4.986, 8.916, 5.901], [2.107, 6.02, 14.254], [1.602, 0.143, 9.28], [9.612, 8.919, 12.045], [0.806, 8.001, 5.408], [0.138, 6.085, 7.073], [6.625, 2.439, 6.278], [10.386, 4.578, 20.028], [7.307, 0.852, 10.871], [8.835, 6.464, 12.167], [9.539, 2.225, 11.594], [9.043, 5.503, 9.681], [4.587, 8.402, 10.964], [2.778, 10.134, 8.294], [0.514, 8.548, 11.276], [1.266, 2.675, 8.184], [3.678, 4.028, 8.495], [6.469, 0.862, 6.798], [2.842, 2.157, 17.929], [7.141, 8.988, 14.906], [6.039, 10.017, 14.304], [7.447, 4.266, 8.058], [7.717, 10.283, 6.742], [4.834, 8.659, 7.507], [3.55, 8.438, 5.214], [6.704, 10.498, 9.668], [1.484, 5.181, 6.904], [7.299, 7.582, 7.492], [1.646, 2.801, 11.898], [7.94, 9.555, 9.209], [7.596, 8.02, 13.694], [5.354, 0.035, 5.873], [4.801, 6.859, 11.427], [2.321, 7.546, 5.836], [5.026, 7.998, 19.716], [1.652, 8.171, 16.271], [3.63, 4.45, 23.735], [6.075, 7.944, 23.782], [7.29, 9.727, 18.351], [6.395, 6.192, 21.97], [7.512, 0.944, 22.25], [2.041, 9.724, 18.253], [3.674, 6.189, 21.774], [7.828, 7.976, 20.148], [7.599, 4.454, 13.983], [8.929, 9.692, 21.774], [7.512, 4.443, 22.256], [8.883, 7.944, 23.731], [3.629, 0.945, 23.726], [2.263, 7.941, 22.252], [6.07, 0.94, 23.775], [1.133, 1.071, 18.39], [8.593, 9.731, 15.209], [2.487, 0.965, 20.118], [8.915, 9.787, 19.635], [1.612, 8.381, 12.484], [8.876, 0.946, 23.727], [10.251, 7.588, 14.203], [6.397, 7.863, 18.114], [10.177, 6.192, 23.359], [2.525, 6.094, 18.372], [2.263, 4.443, 22.256], [4.928, 9.69, 23.354], [6.394, 2.694, 21.968], [1.149, 9.693, 21.972], [3.944, 2.757, 16.141], [7.836, 4.61, 20.105], [6.074, 4.439, 23.786], [7.753, 0.967, 20.16], [8.922, 2.697, 21.774], [4.926, 6.19, 23.362], [2.26, 0.944, 22.255], [3.673, 2.7, 21.776], [9.144, 6.339, 19.652], [7.515, 7.942, 22.256], [6.663, 4.55, 18.376], [1.144, 6.191, 21.965], [2.49, 4.238, 20.018], [2.485, 7.955, 20.074], [5.084, 4.337, 19.844], [9.316, 2.79, 19.767], [8.881, 4.45, 23.732], [3.676, 9.69, 21.77], [1.143, 2.692, 21.965], [5.275, 2.857, 17.747], [10.224, 8.215, 19.336], [0.088, 6.038, 18.081], [2.02, 2.931, 14.665], [3.906, 2.625, 19.607], [9.662, 0.26, 17.692], [10.176, 9.691, 23.361], [4.041, 6.143, 19.654], [0.825, 7.94, 23.782], [0.819, 0.944, 23.784], [4.925, 2.692, 23.361], [7.781, 6.354, 18.199], [0.824, 4.44, 23.782], [7.816, 2.752, 18.491], [3.632, 7.943, 23.724], [1.343, 7.699, 18.224], [10.174, 2.693, 23.359], [6.608, 1.162, 18.38], [6.999, 2.367, 12.838], [3.713, 9.626, 19.594], [6.399, 9.691, 21.962], [8.922, 6.194, 21.774], [5.21, 3.369, 14.701], [6.593, 8.165, 16.163], [1.182, 4.597, 18.645], [10.313, 0.967, 19.944], [7.723, 4.313, 16.603], [0.295, 2.963, 18.189], [1.593, 4.639, 15.174], [3.001, 9.752, 16.396], [1.566, 7.773, 14.254], [1.262, 0.636, 13.208], [4.982, 0.842, 19.562], [3.896, 0.806, 15.624], [1.357, 0.587, 16.181], [8.699, 3.876, 15.287], [10.363, 4.642, 15.302], [4.349, 10.272, 13.755], [0.871, 1.504, 14.736], [5.29, 6.081, 18.011], [2.568, 4.348, 16.592], [4.356, 9.298, 17.563], [7.134, 1.204, 16.437], [3.17, 9.074, 14.653], [8.733, 0.608, 16.233], [9.55, 1.935, 15.258]]}, "structure_after_r2SCAN": {"cell_angstrom": [10.5, 10.5, 29.0], "elements": "Si Si O O Si O O Si O Si Si Si O O O O Si Si O O O O Si O O O O O Si O Si O O O O O Si O Si O Si O O O O O O O O O Si O Si Si Si Si O Si O O O O O Si Si O O O O O O Si O O O O O O Hf O O O O O Hf O O Hf O Hf O O Hf O O O Hf Hf O Hf Hf O O Hf O O O O Hf Hf O Hf Hf Hf O O O O Hf O O O O O O O Hf O Hf Hf O O Hf O O O O Hf Hf Hf O Hf O O O O Ti O O O Ge Ti Ti O O O O Ti O Ti Ti O O O O O Ge O", "tags": "100111101110010111010010101001011010100111000111111010001110000100111010112212212112222221111121121222211212222121211112221111112122212121211122111111111111111111111111", "positions_angstrom": [[6.272, 3.839, 13.394], [10.06, 7.42, 6.313], [2.42, 7.739, 7.451], [3.449, 8.213, 9.838], [9.002, 8.046, 13.028], [0.472, 3.375, 9.449], [6.398, 5.755, 9.92], [6.4, 3.985, 6.859], [5.634, 9.46, 10.19], [2.269, 1.52, 12.023], [7.896, 2.296, 11.461], [7.18, 6.887, 6.006], [9.618, 8.591, 7.364], [3.752, 1.5, 12.639], [2.889, 2.609, 8.375], [0.653, 9.494, 9.862], [0.222, 3.296, 11.049], [7.636, 4.826, 9.529], [6.654, 5.325, 5.916], [-0.149, 4.719, 11.677], [2.307, 5.9, 5.655], [6.117, 7.909, 5.276], [5.152, 5.436, 10.891], [0.992, 3.598, 6.849], [4.156, 4.489, 9.99], [8.722, 7.001, 5.447], [0.415, 7.126, 10.754], [6.251, 1.048, 8.423], [8.091, 9.01, 7.729], [5.489, 4.581, 12.205], [3.432, 8.661, 8.301], [2.223, 0.8, 10.589], [4.281, 9.314, 12.294], [0.709, 1.144, 8.296], [7.64, 3.557, 10.508], [4.889, 4.062, 7.428], [9.749, 6.074, 11.063], [2.571, 5.163, 8.13], [4.986, 8.916, 5.901], [2.074, 6.521, 14.178], [1.584, 0.14, 9.248], [9.546, 9.1, 11.908], [0.806, 8.001, 5.408], [0.138, 6.085, 7.073], [6.625, 2.439, 6.278], [10.26, 5.24, 19.93], [7.299, 0.945, 10.841], [8.784, 6.657, 12.22], [9.546, 2.246, 11.554], [8.972, 5.705, 9.696], [4.591, 8.47, 10.968], [2.778, 10.134, 8.294], [0.478, 8.676, 11.235], [1.266, 2.675, 8.184], [3.678, 4.028, 8.495], [6.469, 0.862, 6.798], [2.769, 2.715, 17.792], [7.132, 9.436, 14.795], [6.053, 10.462, 14.15], [7.447, 4.266, 8.058], [7.717, 10.283, 6.742], [4.834, 8.659, 7.507], [3.55, 8.438, 5.214], [6.721, 10.531, 9.669], [1.484, 5.181, 6.904], [7.299, 7.582, 7.492], [1.637, 2.98, 11.761], [7.944, 9.569, 9.209], [7.568, 8.385, 13.646], [5.354, 0.035, 5.873], [4.818, 6.931, 11.428], [2.321, 7.546, 5.836], [4.91, 8.64, 19.665], [1.502, 8.788, 16.176], [3.506, 5.13, 23.608], [5.951, 8.624, 23.656], [7.187, 10.395, 18.218], [6.271, 6.872, 21.844], [7.388, 1.624, 22.124], [1.991, 10.359, 18.142], [3.55, 6.869, 21.648], [7.69, 8.645, 20.015], [7.63, 4.649, 13.836], [8.805, 10.372, 21.647], [7.388, 5.123, 22.13], [8.759, 8.624, 23.605], [3.505, 1.625, 23.599], [2.139, 8.621, 22.126], [5.946, 1.62, 23.649], [1.04, 1.69, 18.272], [8.551, 10.223, 15.101], [2.367, 1.636, 20.003], [8.8, 10.448, 19.511], [1.574, 8.781, 12.437], [8.752, 1.626, 23.6], [10.19, 7.968, 14.156], [6.267, 8.529, 18.035], [10.053, 6.872, 23.233], [2.384, 6.745, 18.236], [2.14, 5.123, 22.13], [4.804, 10.37, 23.227], [6.27, 3.374, 21.842], [1.025, 10.373, 21.846], [3.875, 3.248, 16.017], [7.71, 5.271, 19.974], [5.95, 5.119, 23.659], [7.643, 1.652, 20.023], [8.798, 3.377, 21.648], [4.802, 6.87, 23.235], [2.136, 1.624, 22.128], [3.549, 3.38, 21.649], [9.007, 7.005, 19.529], [7.391, 8.622, 22.129], [6.553, 5.219, 18.234], [1.02, 6.871, 21.839], [2.376, 4.901, 19.894], [2.362, 8.608, 19.955], [4.956, 4.979, 19.697], [9.21, 3.43, 19.649], [8.757, 5.13, 23.605], [3.552, 10.37, 21.643], [1.019, 3.372, 21.838], [5.19, 3.468, 17.625], [10.097, 8.876, 19.244], [-0.051, 6.7, 17.982], [1.994, 3.441, 14.535], [3.795, 3.261, 19.474], [9.59, 0.837, 17.571], [10.052, 10.371, 23.235], [3.908, 6.788, 19.527], [0.701, 8.62, 23.655], [0.695, 1.624, 23.657], [4.801, 3.372, 23.234], [7.66, 7.009, 18.08], [0.7, 5.12, 23.656], [7.744, 3.421, 18.341], [3.508, 8.623, 23.598], [1.209, 8.36, 18.13], [10.05, 3.373, 23.232], [6.523, 1.836, 18.237], [7.015, 2.489, 12.813], [3.633, 10.268, 19.492], [6.275, 10.371, 21.836], [8.798, 6.874, 21.647], [5.23, 3.653, 14.618], [6.537, 8.717, 16.082], [1.038, 5.263, 18.559], [10.197, 1.612, 19.818], [7.597, 4.991, 16.449], [0.22, 3.601, 18.101], [1.566, 5.135, 15.086], [2.955, 10.307, 16.295], [1.496, 8.248, 14.223], [1.266, 0.949, 13.23], [4.881, 1.484, 19.419], [3.835, 1.281, 15.523], [1.299, 1.164, 16.089], [8.652, 4.359, 15.265], [10.34, 5.106, 15.265], [4.35, 10.539, 13.612], [0.831, 2.012, 14.619], [5.168, 6.753, 17.916], [2.598, 4.903, 16.463], [4.302, 9.838, 17.483], [7.112, 1.84, 16.295], [3.17, 9.477, 14.623], [8.663, 1.127, 16.094], [9.518, 2.433, 15.149]]}, "run_times": ["melt and quench of 2 cells with the learned potential PET-MAD, 64 runs (168 atoms): 2,078 to 5,121 s each on 4 vCPUs (AMD EPYC, Intel Xeon).", "r²SCAN relaxation, 128 runs (168 atoms): 101 to 669 s each on 16 vCPUs (AMD EPYC, Intel Xeon).", "HSE06 single point, 4 runs (168 atoms): 376 to 597 s each on 16 vCPUs (AMD EPYC)."]}